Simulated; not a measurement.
{"formula": "ErZn11Al", "space_group": "C2/m", "property": "pair of antisites", "of": {"defect": "Al and Zn on each other's sites", "charge": 0}, "method": {"name": "r²SCAN supercell, relaxed in a fixed cell", "program": "our DFT code", "known_error": "It wasn't checked against measurement; in our tests larger cells changed it by up to 0.52 eV, and may change it by more where the two atoms aren't neighbours or leave their sites."}, "notes": ["Two nearby atoms of unlike elements, from among Al, Er and Zn, were exchanged in a supercell of 52 atoms that repeats every 10.1 Å, and all atoms were relaxed in the fixed cell.", "An element's sites are numbered in the order in which the structure lists them.", "The remaining notes are on the crystal's structure and ground state.", "Er is calculated as trivalent, with its 4f electrons held in the core, so their moment and levels are left out. Its PAW file is pslibrary's, regenerated with an added f projector that was set by agreement with VASP."], "values": {"energy_to_exchange_two_nearby_atoms_eV": -0.1}, "structure": {"cell": {"a": 5.204, "b": 12.3, "c": 6.672, "beta": 112.66}, "sites": [["Er", "2a", 0, 0, 0], ["Zn", "2d", 0, 0.5, 0.5], ["Zn", "4e", 0.25, 0.25, 0], ["Zn", "8j", 0.1052, 0.3907, 0.2155], ["Zn", "8j", 0.1776, 0.1777, 0.3529], ["Al", "2c", 0, 0, 0.5]], "relaxed_in": "r²SCAN", "starting_structure": "a calculated one from the Alexandria database"}, "ground_state": {"method": "r²SCAN", "program": "our DFT code", "energy_above_hull_meV_per_atom": 7, "magnetic_order_without_4f_moments": "none"}, "notes_on_the_results": {"notes": ["The cheapest pair is Al–Zn4 (2.70 Å), whose exchange takes −0.10 eV. Since that is below zero, the crystal is lower with some atoms exchanged than in this order.", "The mean distance to the atoms that were nearest to each site goes from 2.63 to 2.61 Å with Zn on Al's site (9 Zn and 1 Al, which end at 2.55 to 2.71 Å) and from 2.71 to 2.73 Å with Al on Zn4's site (8 Zn, which end at 2.55 to 2.87 Å).", "A learned potential (PET-OMat) gave DFT its first guesses, and found no other low minimum by pushing the atoms around this pair, leaving aside any in which it goes back. Also relaxed: Al–Zn3 (2.57 Å), 0.10 eV higher; Al–Zn2 (4.35 Å), 0.12 eV higher; Al–Zn1 (2.60 Å), 0.13 eV higher. Further pairs were relaxed only with that potential, which puts Er–Zn3 (3.21 Å), Al–Er (3.34 Å), Er–Zn3 (3.22 Å) and 3 more higher, though it can misrank them."]}, "run_times": {"this_property": ["The learned potential PET-OMat, relaxations of a supercell with an antisite pair (52 atoms, 10 defect positions): 38 s on 16 vCPUs (AMD EPYC).", "Our DFT code, r²SCAN relaxation in a fixed cell, 5 runs (52 atoms, 24 k-points, 4 steps): 76 s to 2.6 min each on 16 vCPUs (Intel Xeon), summing to 9.2 min.", "Our DFT code, r²SCAN single point, 5 runs: from 39 s (13 atoms, 768 k-points) to 9.8 min (52 atoms, 192 k-points) on 16 vCPUs (Intel Xeon), summing to 28 min.", "Our DFT code, r²SCAN single point (13 atoms, 96 k-points): 18 s on 4 vCPUs (Intel Xeon).", "Together these used 10 vCPU-hours.", "Its runs, timed or not, include those on the perfect crystal."]}}